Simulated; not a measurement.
{"formula": "AgCuO2", "space_group": "C2/m", "property": "point defect", "of": {"defect": "O vacancy"}, "method": {"name": "r²SCAN supercell at one k-point, searched from several starting structures in PBEsol, corrected for its size, and set against HSE06's band edges", "program": "VASP 6.6.1, with our DFT code for the band edges and the permittivity, and pydefect 0.10.1 for the correction", "known_error": "Seven anion vacancies' levels were 0.6 eV from measured ones on average; formation energies were 0.5 eV off for Schottky and Frenkel pairs, nearly all in halides, and a like calculation of neutral oxygen vacancies was 0.8 eV off; those tests had no host whose gap r²SCAN closes."}, "notes": ["Charges from +4 to −2 were calculated, in a supercell of 80 atoms whose images lie 10.2 Å apart. There, at one mean-value k-point, away from Γ, VASP relaxed twelve defect structures with PBEsol, and then, with r²SCAN, the best at each charge that the defect held. A relaxation stops, often at its first step in the second functional, once it is predicted to gain under 4 meV more in the first or 8 meV in the second, and that gain is counted. One that runs out of steps may have up to 50 meV left. The size correction (after Kumagai and Oba) uses a static permittivity of 6 to 22 by axis, from our DFT code's perturbation theory with r²SCAN. That functional gives this crystal next to no gap, so the permittivity is a rough one, from a coarse k-mesh that avoids the points of high symmetry, and with the response to a field in HSE06.", "The remaining notes are on the crystal's structure and ground state.", "A real form can lie above another if it is made at high pressure or temperature. DFT can also misrank two forms, as r²SCAN puts rutile above anatase, and hcp Co above bcc.", "r²SCAN binds monovalent Cu in oxides too weakly against divalent Cu and the metal, by about 0.1 eV for each Cu atom in our test against measurement. So it makes Cu₂O unstable against CuO and Cu, though the real one is stable."], "caution": "Some of these results are doubtful; see the notes after them.", "structure": {"cell": {"a": 6.18, "b": 2.781, "c": 5.909, "beta": 108.84}, "sites": [["Ag", "2a", 0, 0, 0], ["Cu", "2d", 0, 0.5, 0.5], ["O", "4i", 0.1324, 0, 0.7047]], "relaxed_in": "r²SCAN", "starting_structure": "a measured one from the Crystallography Open Database"}, "values": {"host_band_gap_eV": 0.89, "stable_charges": [0, -1], "transition_levels": [{"charges": "0/-1", "above_valence_band_eV": 0.8, "below_conduction_band_eV": 0.08}], "formation_energy_with_fermi_level_at_valence_band_top_eV": {"0": 1.4, "-1": 2.21}, "formation_energy_with_fermi_level_in_mid_gap_eV": 1.4, "growth_for_these_energies": {"chemical_potentials_from_elements_at_0_K_eV": {"O": -0.33}, "in_equilibrium_with": ["solid Ag₂Cu₂O₃ from the Materials Project"]}, "unpaired_electrons": {"0": 0, "-1": 1}}, "ground_state": {"method": "r²SCAN", "program": "our DFT code", "energy_above_hull_meV_per_atom": 28, "magnetic_order": "none"}, "notes_on_the_results": {"notes": ["Aligned by the mean electrostatic potential, HSE06's valence-band top lies 0.77 eV below r²SCAN's, and its conduction-band bottom 0.18 eV above r²SCAN's, whose bands overlap by 0.06 eV with the supercell's settings. Since its bands meet or nearly do, r²SCAN's edges needn't be the same states as HSE06's, so whatever rests on them is rough. Unless it is said below, a deep level stays put while those edges move, so its depth changes by that edge's shift.", "At a charge of 0, its 2 nearest Cu (at first 1.85 Å away) move about 0.05 Å inwards, and its nearest Ag (at first 2.15 Å away) moves about 0.45 Å inwards. At a charge of −1, with one unpaired electron and 44% of the atoms' spin on two Cu, its 2 nearest Cu (at first 1.85 Å away) move about 0.05 Å inwards, and its nearest Ag (at first 2.15 Å away) moves about 0.45 Å inwards.", "By these energies the crystal can't form from O₂ at 1000 K and 1 bar (−1.10 eV for O), so the growth that needs the least of that gas is taken, whether or not it is the best.", "The level (0/−1) lies inside r²SCAN's own conduction band, and would leave the gap if it moved with that edge to HSE06's. The level (0/−1) lies so near the conduction-band bottom that the charge −1 may not be stable.", "The remaining notes are on the crystal's structure and ground state.", "The crystal lies 28 meV per atom above another structure of this formula, in space group P6_3/mmc.", "The ground state's bands, in r²SCAN, touch or overlap only slightly, and that functional can close a real gap."]}, "run_times": {"this_property": ["Our DFT code, r²SCAN single point (4 atoms, 192 k-points): 5 s on 4 vCPUs (AMD EPYC).", "Our DFT code, r²SCAN single point (4 atoms, 4,608 k-points): 12 s on 16 vCPUs (AMD EPYC).", "Our DFT code, HSE06 single point with band energies (4 atoms, 300 k-points, bands at 6 k-points): 68 s on 16 vCPUs (AMD EPYC).", "Our DFT code, HSE06 single point (4 atoms, 300 k-points): 33 s on 16 vCPUs (AMD EPYC).", "Our DFT code, r²SCAN single point with band energies (4 atoms, 432 k-points, bands at 4 k-points): 7 s on 4 vCPUs (AMD EPYC).", "Our DFT code, r²SCAN DFPT permittivity and Born charges with their ground state, stopped by an error (4 atoms, 192 k-points): 44 s on 16 vCPUs (AMD EPYC).", "Our DFT code, HSE06 DFPT permittivity and Born charges with their ground state (4 atoms, 192 k-points): 8.1 min on 16 vCPUs (AMD EPYC).", "Our DFT code, r²SCAN DFPT Γ-point phonons with their ground state (4 atoms, 192 k-points): 5.2 min on 4 vCPUs (AMD EPYC).", "pydefect, finite-size charge corrections, 12 runs: 2 to 4 s each on 4 vCPUs (Intel Xeon), summing to 29 s.", "Its runs, timed or not, include those on the perfect crystal, and any on an element, but not those behind its hull of competing phases."]}}